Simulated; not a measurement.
{"formula": "CoNi2CuAl4", "space_group": "R-3m", "property": "orbital make-up of the electronic states", "method": {"name": "r²SCAN, with Löwdin's projections of the states", "program": "our DFT code", "known_error": "In our tests on 61 crystals, our DFT code and VASP agreed within 0.05 eV on a centre and 1 point on a share nine times in ten, but another choice of orbitals often changes a share by 10 to 60% of itself, and typically moves a centre by 0.1 eV, or by 0.3 for an early metal's d and 0.7 for a metal's p."}, "notes": ["Our DFT code projects the states on free atoms' orbitals, made orthogonal by Löwdin's method, and our own script averages over energy, so counts and shares are approximate.", "A shell's centre is the mean energy of the middle 80% of its filled states, over all its element's atoms, and its marks are the means around their 10% and 90% points. Its count includes its share of the bonds, so a formally empty shell has one too.", "Energies are from the Fermi level, and states are counted down to −12 eV, or −17 for Al 3p. A shell may have gaps between its marks, so its centre is a mean and needn't be a level. Weight in a distant band can pull a mark far out, and the centre too.", "Densities of states are of both spins, and are converged to about 5%, except beside narrow peaks and in dips. Those at the Fermi level are averaged over about 0.1 eV, so beside a steep edge they take in its tail.", "The rest of the states lies in shells that aren't named, such as most elements' outer s, or in no orbital, as between the atoms. Most metals' empty p shells aren't projected on, so their neighbours' counts and shares take in part of that weight.", "The remaining notes are on the crystal's structure and ground state.", "r²SCAN puts the magnetic metals Cr, Fe and Co too low in energy beside many of their compounds, so one that has been made can seem unstable, most of all where that element is among its competing phases.", "r²SCAN can give a metal moments that are too large, or that the real one lacks, and can choose the wrong order."], "structure": {"cell": {"a": 4.071, "c": 19.995}, "sites": [["Co", "3a", 0, 0, 0], ["Ni", "6c", 0, 0, 0.2509], ["Cu", "3b", 0, 0, 0.5], ["Al", "6c", 0, 0, 0.1231], ["Al", "6c", 0, 0, 0.3733]], "relaxed_in": "r²SCAN", "starting_structure": "a calculated one from the Alexandria database"}, "values": {"filled_shells": {"Co 3d": {"electrons_per_atom": 8.0, "centre_eV": -2.25, "lower_mark_eV": -4.2, "upper_mark_eV": -1.0}, "Ni 3d": {"electrons_per_atom": 9.0, "centre_eV": -2.53, "lower_mark_eV": -4.2, "upper_mark_eV": -1.3}, "Cu 3d": {"electrons_per_atom": 9.7, "centre_eV": -4.31, "lower_mark_eV": -5.4, "upper_mark_eV": -2.9}, "Al 3p": {"electrons_per_atom": 2.4, "centre_eV": -4.59, "lower_mark_eV": -8.6, "upper_mark_eV": -1.2}}, "states_at_the_fermi_level_per_eV_per_atom": 0.24, "mean_states_per_eV_per_atom_in_ranges_from_the_fermi_level": {"−1.5 to 0 eV": 0.49, "−0.3 to 0 eV": 0.25, "0 to 0.3 eV": 0.28, "0 to 1.5 eV": 0.27}, "shares_at_the_fermi_level_percent": {"Al 3p": 32, "Ni 3d": 25, "Co 3d": 24, "Cu 3d": 3, "the rest": 16}, "states_at_the_fermi_level_per_eV_per_atom_of_its_element": {"Co 3d": 0.46, "Ni 3d": 0.24, "Cu 3d": 0.053, "Al 3p": 0.15}}, "ground_state": {"method": "r²SCAN", "program": "our DFT code", "energy_above_hull_meV_per_atom": 15, "magnetic_order": "antiferromagnetic"}, "notes_on_the_results": {"notes": ["Within 1.5 eV of the Fermi level the density of states, per eV and atom and averaged over about 0.1 eV, is highest (0.88) at the lower end of that range. Within 1.5 eV of the Fermi level it is lowest (0.17) at +1.40 eV."]}, "run_times": {"this_property": ["Our DFT code, r²SCAN single point with density of states (16 atoms, 10×10×10 k-mesh, 19×19×19 k-mesh for the density of states, spin-polarised): 2.2 min on 16 vCPUs (AMD EPYC)."]}}